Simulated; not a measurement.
{"formula": "YRh3As2", "space_group": "C2/m", "property": "plasma frequency and Fermi velocity", "method": {"name": "r²SCAN", "program": "The DFT code and BoltzTraP2 26.3.1", "known_error": "In our tests on 28 metals, its plasma frequencies missed the measured ones by 13% in the median and were mostly too high, most of all in the magnets Fe and FeSn, at 1.7 and 2.6 times the measured."}, "notes": ["BoltzTraP2 interpolated the bands from 614 irreducible k-points. The sums over the Fermi surface are at 300 K, without spin–orbit coupling. The plasma frequency is Drude's, unscreened. All electrons are taken to have one mean free path λ, which isn't calculated. Correlations that make electrons heavier are left out."], "values": {"plasma_frequency_eV": 2.21, "rms_fermi_velocity_1e5_m_per_s": 3.39, "resistivity_times_mean_free_path_1e-16_ohm_m2": 37.1, "lowest_plasma_frequency_eV": 1.13, "highest_plasma_frequency_eV": 2.69, "resistivity_times_mean_free_path_along_best_axis_1e-16_ohm_m2": 27.7, "resistivity_times_mean_free_path_along_worst_axis_1e-16_ohm_m2": 115}, "structure": {"cell": {"a": 16.244, "b": 3.953, "c": 9.799, "beta": 107.36}, "sites": [["Y", "2a", 0, 0, 0], ["Y", "4i", 0.1564, 0, 0.6974], ["Rh", "2d", 0, 0.5, 0.5], ["Rh", "4i", 0.0407, 0, 0.3256], ["Rh", "4i", 0.2197, 0, 0.3926], ["Rh", "4i", 0.3207, 0, 0.0449], ["Rh", "4i", 0.3774, 0, 0.7971], ["As", "4i", 0.1956, 0, 0.1301], ["As", "4i", 0.3621, 0, 0.5449], ["As", "4i", 0.4597, 0, 0.2194]], "relaxed_in": "r²SCAN", "starting_structure": "a calculated one from the Alexandria database"}, "ground_state": {"method": "r²SCAN", "program": "dft", "energy_above_hull_meV_per_atom": 1, "magnetic_order": "none"}, "notes_on_the_results": {"notes": ["The plasma frequency is 2.69 eV at 3° from a, 2.48 along b and 1.13 at 3° from the normal to the ab plane, with a root mean square of 2.21. On their own k-mesh, these sums have 0.27 states per eV and atom at the Fermi level.", "The resistivity times λ is 27.7 × 10⁻¹⁶ Ω m² at 3° from a, 27.8 along b and 115 at 3° from the normal to the ab plane, with a harmonic mean of 37.1."]}, "run_times": {"this_property": ["r²SCAN single point with band energies, 5 runs (18 atoms, 160 k-points): from 22 s (bands at 82 k-points) to 2.1 min (bands at 320 k-points) on 16 vCPUs, summing to 4.7 min.", "BoltzTraP2, band interpolation and Boltzmann transport, 3 runs (18 atoms, 6 bands): from 2 s (82 irreducible k-points) to 3 s (614 irreducible k-points) on 4 vCPUs (Intel Xeon), summing to 7 s.", "Together these used 75 vCPU-minutes."]}}